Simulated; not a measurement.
{"formula": "Zr2Ni3Al5", "space_group": "Cmc2_1", "property": "Bader charges", "method": {"name": "r²SCAN, with Bader's analysis of the density", "program": "our DFT code", "known_error": "In our tests on over 100 crystals, our DFT code's and VASP's mean charges of an element differed by 0.01 e in the median, and by about 0.3 e at most, in perchlorates, where our DFT code's match a calculation with all the electrons."}, "notes": ["Sites are numbered by element in the order of the structure's list, and are given only where an element's atoms differ by 0.05 e or more.", "A Bader charge is not an oxidation state: in a salt it's usually smaller, and in an alloy it also counts how the atoms share the space.", "Our own script averages the atoms' charges, and gives any maximum of the density on a bond between two like atoms of a non-metal or metalloid to those atoms.", "Electrons between the atoms, as in an electride, count as an atom's unless the density has a maximum there."], "values": {"mean_charges_e": {"Zr": 1.43, "Ni": -3.02, "Al": 1.24}, "charges_of_unlike_sites_e": {"Zr1": 1.51, "Zr2": 1.35, "Ni1": -2.72, "Ni2": -3.43, "Ni3": -2.9, "Al1": 0.95, "Al2": 1.48, "Al3": 1.1, "Al4": 1.41, "Al5": 1.27}, "mean_basin_volumes_Å3": {"Zr": 14.6, "Ni": 24.5, "Al": 9.6}}, "structure": {"cell": {"a": 4.007, "b": 23.742, "c": 6.35}, "sites": [["Zr", "4a", 0, 0.0221, 0], ["Zr", "4a", 0, 0.3271, 0.0381], ["Ni", "4a", 0, 0.1081, 0.7481], ["Ni", "4a", 0, 0.2737, 0.5499], ["Ni", "4a", 0, 0.4525, 0.7772], ["Al", "4a", 0, 0.0974, 0.3643], ["Al", "4a", 0, 0.2077, 0.8415], ["Al", "4a", 0, 0.2126, 0.251], ["Al", "4a", 0, 0.3748, 0.5153], ["Al", "4a", 0, 0.4466, 0.1667]], "relaxed_in": "r²SCAN", "starting_structure": "a calculated one from the Alexandria database"}, "ground_state": {"method": "r²SCAN", "program": "our DFT code", "energy_above_hull_meV_per_atom": 42, "magnetic_order": "none"}, "run_times": {"this_property": ["Our DFT code, r²SCAN single point with Bader charges (20 atoms, 336 k-points): 55 s on 16 vCPUs (AMD EPYC)."]}}